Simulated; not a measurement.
{"formula": "CsTeF5", "space_group": "Pnma", "property": "effective masses", "method": {"name": "r²SCAN without spin–orbit coupling or phonons, as the bare bands' conductivity masses, averaged over each edge's carriers at 300 K", "program": "The DFT code and BoltzTraP2 26.3.1", "known_error": "We have no test on bands as narrow as its holes', whose masses depend strongly on the functional, and whose real carriers often hop as small polarons, while in our tests the electrons' masses of 12 semiconductors were 8% off HSE06's."}, "notes": ["A carrier's mass is the harmonic mean over directions.", "The distance to the next band is the least at one k-point, among the states within 0.1 eV of the edge.", "A density-of-states mass gives the effective density of states at 300 K, and can lie under the conductivity mass where a band isn't parabolic.", "Spin–orbit coupling on its heavy atoms can change the masses markedly.", "The remaining notes are on the crystal's structure and ground state.", "The gap of a halide in r²SCAN is typically 25 to 35% too narrow, by our tests."], "structure": {"cell": {"a": 10.187, "b": 6.659, "c": 8.269}, "sites": [["Cs", "4c", 0.1693, 0.25, 0.1344], ["Te", "4c", 0.069, 0.25, 0.6381], ["F", "4c", 0.2496, 0.25, 0.6937], ["F", "8d", 0.0702, 0.0382, 0.8071], ["F", "8d", 0.136, 0.0468, 0.4809]], "relaxed_in": "r²SCAN", "starting_structure": "a calculated one from the Materials Project"}, "values": {"electron_mass_mₑ": 1.1, "electron_masses_by_direction_mₑ": {"along a": 0.89, "along b": 1.0, "along c": 1.4}, "electron_density_of_states_mass_mₑ": 1.0, "effective_density_of_conduction_states_at_300_K_per_cm3": 2.7e+19, "conduction_bottom_at": "Γ", "distance_to_the_next_conduction_band_eV": 0.54, "hole_mass_mₑ": 16, "hole_masses_by_direction_mₑ": {"along b": 7.8, "along a": 29, "along c": 42}, "hole_density_of_states_mass_mₑ": 12, "effective_density_of_valence_states_at_300_K_per_cm3": 1e+21, "valence_top_at": "Γ", "distance_to_the_next_valence_band_eV": 0.0}, "ground_state": {"method": "r²SCAN", "program": "dft", "energy_above_hull_meV_per_atom": 0, "magnetic_order": "none"}, "run_times": {"this_property": ["r²SCAN single point with band energies, 5 runs (28 atoms, 24 k-points): from 12 s (bands at 26 k-points) to 1.7 min (bands at 320 k-points) on 16 vCPUs, summing to 3.8 min.", "BoltzTraP2, band interpolation and Boltzmann transport (28 atoms, 6 bands, 352 irreducible k-points): 2 s on 4 vCPUs (Intel Xeon).", "Together these used 60 vCPU-minutes."]}}